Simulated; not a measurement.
{"material": "amorphous SiO₂/largely crystalline HfO₂ with an oxide layer of 50% Ge and 50% Zr", "family": "dipole layers between amorphous silica and largely crystalline hafnia", "design": {"dopant": "Ge", "codopant": "Zr", "share": 50}, "added_cations_1e14_per_cm2": {"Ge": 3.63, "Zr": 3.63}, "method": "Learned potentials made this structure. NEP89 quenched the two films, and PET-MAD relaxed them, and then, with every mass set to 25 u, melted the middle of the stack at 5000 K, held it at 3200 K for 4.5 ps, cooled it to 1400 K in 9 ps and then to 100 K, and relaxed it. r²SCAN at 500 eV (PAW, Γ point, dipole correction) then relaxed it for up to 12 steps, towards 0.12 eV/Å. Atoms tagged 0 stayed where the potentials put them, and those tagged 2 moved as one body. The undoped stacks' and crystalline oxides' values were calculated beforehand in the DFT code, with the same PAW files. A threshold shift is the vacuum step of a blank, which is the same stack with a layer of HfO₂, less this stack's.", "check_against_measurements": "This method missed its check: for six elements, differences between mean shifts were 0.32 V off, where 0.25 was allowed and predicting no change gives 0.44. That supports a large change's direction, and not its size. The other quantities are unchecked. No measured shift was compared for Ge. No measured shift was compared for Zr.", "limits": "There is no silicon channel, gate metal or fixed charge, and the layer was put at the interface by hand. The potentials have no explicit long-range electrostatics. PET-MAD's energies favour large dipoles more than r²SCAN's do, so it probably exaggerates differences between layers. The slab's free faces can set its gap. The melt's height is fixed by an assumed volume for each oxide, which the added thickness mostly repeats.", "note": "This is one small glass. Its step scatters from glass to glass by 0.6 to 1.2 V, depending on the layer, so only the mean of many is a prediction. A state's shares are as the DFT code divides it among the atoms, and another division would give other shares.", "zero_of_the_shifts": "The blank only adds HfO₂ to HfO₂, which should shift nothing, yet its vacuum step lies 0.26 ± 0.05 V from that of the stack with no layer, for an unknown cause. So the zero of these shifts is unsure by about that much, and those from the blank were mostly more negative than the measured ones. This layer's mean shift is negative from the blank and positive from the stack with no layer, so the calculation doesn't show which way it moves a threshold.", "threshold_shift_of_all_cells_V": {"mean": -0.046, "standard_error": 0.062, "cells": 127, "mean_from_the_stack_with_no_layer": 0.218}, "r2SCAN": {"vacuum_step_hafnia_less_silica_eV": -0.725, "slab_gap_eV": 3.455, "highest_filled_state_shares": {"O": 0.94, "Si": 0.0, "Hf": 0.06, "Zr": 0.0, "Ge": 0.0}, "lowest_empty_state_shares": {"O": 0.45, "Si": 0.02, "Hf": 0.06, "Zr": 0.31, "Ge": 0.16}, "threshold_shift_V": -0.366, "largest_force_left_eV_per_angstrom": 0.085, "dopants": {"Ge": {"effective_coordination_number": 4.06, "oxygen_bond_angstrom": 1.769, "share_of_its_oxygens_on_Si": 0.21, "share_of_its_oxygens_on_Hf": 0.5}, "Zr": {"effective_coordination_number": 5.22, "oxygen_bond_angstrom": 2.087, "share_of_its_oxygens_on_Si": 0.25, "share_of_its_oxygens_on_Hf": 0.75}}, "Si_O_Si_bridges": 44, "oxygens_on_one_Si": 8, "O_O_bonds": 0}, "structure_from_the_learned_potentials": {"cell_angstrom": [10.5, 10.5, 29.0], "elements": "O O O Si O O Si Si O O O O O O Si O O Si Si O O O Si O O Si Si Si Si O O O Si Si O O O O O O O O O Si O Si O O O O O O Si Si Si O Si O Si O Si O O Si O Si Si O O O O O O O Hf Hf O O O Hf O O O Hf O Hf Hf O O O O Hf O Hf O O Hf O Hf O Hf O O Hf O Hf O O O O O O Hf O O O O Hf Hf Hf O O O O O Hf O Hf O O O Hf Hf Hf O O Hf O Hf O O O O O O O O Zr O Zr Ge O Zr O O Ge O O O Ge Ge Zr O O O O O O", "tags": "010101000100110001111001111100000010100001110011001100111000000011110011212111122111122221111111211112222122122221112211222111121211211221221121111111111111111111111111", "positions_angstrom": [[1.491, 1.993, 8.681], [2.512, 3.789, 10.384], [9.067, 2.102, 5.175], [6.474, 9.25, 10.459], [9.126, 8.83, 7.332], [2.636, 5.907, 11.876], [10.117, 4.784, 8.056], [3.852, 3.66, 6.344], [1.049, 8.034, 7.399], [5.342, 8.444, 9.732], [8.272, 7.332, 5.332], [5.706, 0.946, 7.902], [7.236, 2.107, 9.686], [0.382, 10.133, 8.858], [5.2, 6.271, 6.958], [8.322, 10.027, 5.137], [3.523, 3.583, 7.904], [0.612, 1.005, 9.659], [2.076, 4.404, 11.816], [0.471, 4.468, 11.992], [9.604, 9.309, 11.996], [2.605, 4.09, 5.432], [10.39, 8.672, 8.335], [1.258, 0.708, 11.146], [9.27, 6.448, 11.682], [8.446, 2.273, 10.763], [8.785, 10.493, 12.846], [9.667, 4.939, 11.19], [1.323, 4.971, 5.806], [8.034, 4.657, 5.529], [4.728, 7.453, 5.952], [4.507, 6.543, 8.406], [7.152, 0.854, 8.653], [3.943, 8.838, 6.248], [2.853, 7.805, 10.125], [4.949, 4.838, 6.254], [10.079, 4.917, 9.629], [9.481, 3.463, 7.352], [6.614, 1.457, 5.456], [8.233, 0.871, 7.434], [0.058, 4.29, 5.066], [7.447, 9.98, 9.407], [2.555, 3.572, 13.127], [4.015, 7.927, 9.031], [1.112, 4.947, 7.434], [1.286, 8.006, 5.787], [9.78, 1.863, 9.955], [3.83, 1.601, 10.056], [4.82, 10.1, 5.822], [6.773, 6.34, 7.22], [8.52, 3.789, 11.349], [9.854, 7.944, 9.694], [9.26, 3.594, 5.735], [5.319, 1.043, 6.312], [2.887, 2.744, 9.201], [2.092, 6.151, 14.744], [4.544, 1.045, 11.43], [9.29, 6.03, 7.417], [9.034, 8.709, 5.708], [0.013, 8.662, 5.058], [8.076, 6.075, 6.336], [2.578, 8.879, 5.398], [1.52, 6.485, 5.309], [8.101, 0.973, 5.811], [7.474, 8.232, 11.208], [2.79, 7.486, 11.716], [9.087, 7.972, 11.124], [1.644, 8.44, 12.319], [3.565, 8.89, 7.827], [4.25, 2.17, 5.916], [5.702, 10.44, 11.247], [8.216, 1.161, 11.905], [6.946, 5.441, 23.235], [0.54, 1.412, 16.901], [4.234, 5.678, 23.335], [5.875, 9.309, 18.563], [3.692, 3.635, 15.437], [9.636, 3.286, 19.114], [9.418, 0.878, 18.827], [4.351, 1.775, 23.374], [8.258, 0.326, 23.377], [4.174, 7.904, 12.496], [6.862, 3.992, 19.845], [2.524, 0.434, 16.512], [2.863, 1.944, 17.838], [7.016, 7.368, 22.549], [1.452, 3.634, 21.766], [5.312, 7.391, 23.768], [0.032, 3.558, 23.354], [10.185, 6.388, 16.413], [6.27, 4.659, 16.513], [9.805, 4.9, 17.919], [7.702, 7.874, 15.791], [9.715, 9.816, 17.772], [8.198, 1.627, 21.1], [8.166, 8.724, 18.545], [9.608, 9.149, 23.17], [1.87, 3.702, 19.788], [4.544, 2.861, 17.184], [8.169, 5.979, 18.476], [7.78, 2.055, 19.193], [8.075, 8.126, 23.942], [8.361, 6.251, 21.404], [9.224, 5.178, 22.929], [5.741, 2.025, 21.942], [0.832, 2.058, 18.933], [2.765, 2.185, 22.293], [4.944, 5.465, 21.52], [7.735, 2.615, 14.652], [2.38, 5.091, 22.772], [3.029, 0.067, 23.534], [8.533, 9.082, 21.46], [6.436, 3.947, 21.787], [8.822, 3.508, 16.696], [3.232, 9.458, 21.121], [2.356, 7.144, 17.598], [10.307, 6.838, 23.415], [4.224, 9.005, 23.004], [6.173, 5.437, 18.452], [3.746, 2.136, 14.033], [4.681, 3.726, 23.849], [5.542, 0.086, 23.495], [8.069, 3.365, 22.833], [1.188, 9.42, 17.033], [0.175, 5.242, 21.475], [9.106, 7.421, 19.756], [0.193, 6.119, 19.164], [9.436, 1.87, 22.711], [5.686, 7.288, 18.764], [0.256, 0.42, 23.322], [6.574, 0.291, 19.738], [9.56, 1.899, 15.403], [6.878, 0.185, 21.869], [2.332, 5.516, 18.795], [2.041, 1.111, 14.532], [2.927, 7.418, 23.23], [1.738, 0.289, 21.801], [2.71, 9.14, 14.804], [1.344, 6.896, 22.023], [5.849, 8.839, 21.601], [0.396, 1.9, 21.168], [0.157, 8.637, 19.282], [0.886, 8.865, 22.138], [1.608, 0.305, 19.657], [10.27, 8.07, 14.57], [2.443, 6.964, 20.241], [4.967, 2.215, 12.44], [2.325, 8.838, 19.221], [3.581, 0.156, 12.649], [1.434, 7.655, 15.805], [9.04, 6.966, 15.175], [6.358, 10.025, 16.873], [1.321, 10.308, 12.894], [6.242, 2.28, 17.906], [3.803, 9.668, 18.078], [4.159, 9.103, 13.754], [1.303, 4.425, 17.272], [4.336, 1.22, 15.764], [10.035, 0.633, 13.698], [7.632, 4.133, 15.5], [7.179, 9.523, 15.421], [1.757, 4.32, 15.238], [5.516, 9.026, 14.716], [0.169, 3.352, 14.704], [7.612, 9.948, 13.75], [8.755, 10.489, 16.075], [8.299, 5.481, 14.551], [4.203, 4.642, 18.301]]}, "structure_after_r2SCAN": {"cell_angstrom": [10.5, 10.5, 29.0], "elements": "O O O Si O O Si Si O O O O O O Si O O Si Si O O O Si O O Si Si Si Si O O O Si Si O O O O O O O O O Si O Si O O O O O O Si Si Si O Si O Si O Si O O Si O Si Si O O O O O O O Hf Hf O O O Hf O O O Hf O Hf Hf O O O O Hf O Hf O O Hf O Hf O Hf O O Hf O Hf O O O O O O Hf O O O O Hf Hf Hf O O O O O Hf O Hf O O O Hf Hf Hf O O Hf O Hf O O O O O O O O Zr O Zr Ge O Zr O O Ge O O O Ge Ge Zr O O O O O O", "tags": "010101000100110001111001111100000010100001110011001100111000000011110011212111122111122221111111211112222122122221112211222111121211211221221121111111111111111111111111", "positions_angstrom": [[1.491, 1.993, 8.681], [2.506, 3.776, 10.359], [9.067, 2.102, 5.175], [6.467, 9.243, 10.444], [9.126, 8.83, 7.332], [2.547, 5.931, 11.787], [10.117, 4.784, 8.056], [3.852, 3.66, 6.344], [1.049, 8.034, 7.399], [5.32, 8.453, 9.728], [8.272, 7.332, 5.332], [5.706, 0.946, 7.902], [7.223, 2.128, 9.652], [0.363, 10.142, 8.853], [5.2, 6.271, 6.958], [8.322, 10.027, 5.137], [3.523, 3.583, 7.904], [0.594, 1.018, 9.652], [2.036, 4.418, 11.758], [0.434, 4.436, 11.965], [9.567, 9.344, 11.921], [2.605, 4.09, 5.432], [10.39, 8.672, 8.335], [1.234, 0.735, 11.135], [9.274, 6.462, 11.671], [8.433, 2.307, 10.724], [8.763, 10.519, 12.782], [9.644, 4.953, 11.174], [1.323, 4.971, 5.806], [8.034, 4.657, 5.529], [4.728, 7.453, 5.952], [4.507, 6.543, 8.406], [7.152, 0.854, 8.653], [3.943, 8.838, 6.248], [2.808, 7.827, 10.073], [4.949, 4.838, 6.254], [10.092, 4.933, 9.623], [9.481, 3.463, 7.352], [6.614, 1.457, 5.456], [8.233, 0.871, 7.434], [0.058, 4.29, 5.066], [7.448, 9.978, 9.4], [2.541, 3.614, 13.065], [4.003, 7.924, 9.025], [1.112, 4.947, 7.434], [1.286, 8.006, 5.787], [9.767, 1.897, 9.919], [3.829, 1.583, 10.004], [4.82, 10.1, 5.822], [6.773, 6.34, 7.22], [8.477, 3.826, 11.295], [9.86, 7.926, 9.678], [9.26, 3.594, 5.735], [5.319, 1.043, 6.312], [2.887, 2.733, 9.184], [2.029, 6.21, 14.614], [4.539, 1.039, 11.381], [9.29, 6.03, 7.417], [9.034, 8.709, 5.708], [0.013, 8.662, 5.058], [8.076, 6.075, 6.336], [2.578, 8.879, 5.398], [1.52, 6.485, 5.309], [8.101, 0.973, 5.811], [7.458, 8.201, 11.17], [2.729, 7.505, 11.661], [9.077, 7.977, 11.096], [1.585, 8.459, 12.25], [3.565, 8.89, 7.827], [4.25, 2.17, 5.916], [5.712, 10.447, 11.224], [8.203, 1.2, 11.861], [6.938, 5.537, 23.09], [0.485, 1.47, 16.788], [4.226, 5.774, 23.19], [5.84, 9.396, 18.458], [3.657, 3.703, 15.33], [9.62, 3.38, 18.984], [9.363, 0.965, 18.692], [4.342, 1.872, 23.229], [8.25, 0.423, 23.232], [4.126, 7.899, 12.424], [6.848, 4.091, 19.702], [2.506, 0.492, 16.444], [2.806, 2.038, 17.725], [7.007, 7.465, 22.403], [1.443, 3.73, 21.62], [5.304, 7.487, 23.623], [0.023, 3.655, 23.209], [10.119, 6.506, 16.305], [6.214, 4.738, 16.372], [9.765, 4.973, 17.777], [7.622, 7.926, 15.672], [9.673, 9.9, 17.657], [8.184, 1.731, 20.956], [8.115, 8.815, 18.422], [9.6, 9.245, 23.025], [1.856, 3.796, 19.645], [4.492, 2.948, 17.081], [8.129, 6.062, 18.322], [7.747, 2.154, 19.06], [8.066, 8.223, 23.796], [8.353, 6.347, 21.259], [9.216, 5.274, 22.783], [5.733, 2.121, 21.796], [0.797, 2.147, 18.814], [2.756, 2.281, 22.148], [4.936, 5.561, 21.375], [7.682, 2.674, 14.527], [2.371, 5.187, 22.627], [3.02, 0.164, 23.389], [8.525, 9.178, 21.314], [6.428, 4.043, 21.641], [8.741, 3.563, 16.596], [3.211, 9.545, 20.96], [2.309, 7.226, 17.445], [10.299, 6.934, 23.269], [4.215, 9.101, 22.859], [6.135, 5.523, 18.31], [3.729, 2.174, 13.96], [4.673, 3.822, 23.704], [5.534, 0.182, 23.349], [8.061, 3.461, 22.688], [1.126, 9.492, 16.858], [0.163, 5.335, 21.33], [9.073, 7.48, 19.599], [0.156, 6.181, 19.019], [9.427, 1.966, 22.566], [5.65, 7.369, 18.629], [0.248, 0.517, 23.177], [6.534, 0.399, 19.598], [9.509, 1.963, 15.32], [6.87, 0.281, 21.724], [2.299, 5.598, 18.638], [2.022, 1.17, 14.435], [2.919, 7.515, 23.085], [1.729, 0.385, 21.656], [2.637, 9.197, 14.649], [1.335, 6.992, 21.878], [5.84, 8.936, 21.456], [0.386, 1.992, 21.021], [0.119, 8.698, 19.109], [0.877, 8.961, 21.992], [1.561, 0.373, 19.5], [10.201, 8.13, 14.414], [2.408, 7.035, 20.084], [4.947, 2.23, 12.366], [2.271, 8.913, 19.087], [3.56, 0.162, 12.557], [1.363, 7.717, 15.668], [8.972, 7.044, 15.054], [6.298, 10.108, 16.769], [1.287, 10.324, 12.883], [6.192, 2.388, 17.787], [3.733, 9.755, 17.923], [4.11, 9.134, 13.64], [1.253, 4.51, 17.123], [4.307, 1.29, 15.687], [10.002, 0.658, 13.642], [7.57, 4.19, 15.375], [7.122, 9.586, 15.322], [1.721, 4.372, 15.099], [5.449, 9.115, 14.622], [0.123, 3.389, 14.603], [7.566, 9.969, 13.645], [8.687, 10.541, 15.963], [8.274, 5.533, 14.446], [4.166, 4.731, 18.168]]}, "run_times": ["melt and quench of 2 cells with the learned potential PET-MAD, 64 runs (168 atoms): 2,109 to 6,136 s each on 4 vCPUs (AMD EPYC, Intel Xeon).", "r²SCAN relaxation, 128 runs (168 atoms): 109 to 1,569 s each on 16 vCPUs (AMD EPYC, Intel Xeon).", "HSE06 single point, 4 runs (168 atoms): 424 to 1,477 s each on 16 vCPUs (AMD EPYC, Intel Xeon)."]}